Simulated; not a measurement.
{"formula": "CaMg2Br6", "space_group": "C2/m", "property": "electric field gradients and quadrupole couplings", "method": {"name": "r²SCAN+rVV10", "program": "dft", "known_error": "In our tests on 74 crystals, 83 quadrupole couplings of various elements lay typically 10% from the measured ones, and within 25% four times in five, though small ones can be far off."}, "notes": ["The gradients are for atoms at rest. Vzz is the tensor's principal value of largest size. A coupling is the size of eQVzz/h, for the isotope's tabulated quadrupole moment Q (Stone, IAEA, INDC(NDS)-0833, 2021). A site's number counts its element's sites in the structure's order.", "The remaining notes are on the crystal's structure and ground state.", "The gap of a halide in r²SCAN+rVV10 is typically 25 to 35% too narrow, by our tests."], "caution": "Some of these results are doubtful; see the notes after them.", "values": {"sites": {"Ca": {"Vzz_1e21_V_per_m2": -1.03, "asymmetry": 0.82, "isotope": "43Ca", "quadrupole_coupling_size_MHz": 1.01, "highest_NQR_line_MHz": 0.202}, "Mg": {"Vzz_1e21_V_per_m2": 0.25, "asymmetry": 0.55, "isotope": "25Mg", "quadrupole_coupling_size_MHz": 1.19, "highest_NQR_line_MHz": 0.34}, "Br1": {"Vzz_1e21_V_per_m2": 6.13, "asymmetry": 0.99, "isotope": "79Br", "quadrupole_coupling_size_MHz": 45.7, "highest_NQR_line_MHz": 26.3}, "Br2": {"Vzz_1e21_V_per_m2": -4.35, "asymmetry": 0.44, "Vzz_axis": "at 64° to its shortest bond (to Mg)", "isotope": "79Br", "quadrupole_coupling_size_MHz": 32.5, "highest_NQR_line_MHz": 16.8}, "Br3": {"Vzz_1e21_V_per_m2": 6.23, "asymmetry": 0.46, "Vzz_axis": "at 14° to its shortest bond (to Mg)", "isotope": "79Br", "quadrupole_coupling_size_MHz": 46.5, "highest_NQR_line_MHz": 24.1}}}, "structure": {"cell": {"a": 16.868, "b": 3.946, "c": 7.871, "beta": 101.52}, "sites": [["Ca", "2a", 0, 0, 0], ["Mg", "4i", 0.3303, 0, 0.6606], ["Br", "4i", 0.1735, 0, 0.1069], ["Br", "4i", 0.1694, 0, 0.5738], ["Br", "4i", 0.4924, 0, 0.7359]], "relaxed_in": "r²SCAN+rVV10", "starting_structure": "a calculated one from the Alexandria database"}, "ground_state": {"method": "r²SCAN+rVV10", "program": "dft", "energy_above_hull_meV_per_atom": 15, "magnetic_order": "none"}, "notes_on_the_results": {"notes": ["By Löwdin's projections, Br1's p orbital along the axis of Vzz holds 1.86 electrons, and the two across it 1.88 each on average; Br2's p orbital along the axis of Vzz holds 1.92 electrons, and the two across it 1.89 each on average; Br3's p orbital along the axis of Vzz holds 1.84 electrons, and the two across it 1.85 each on average. These counts move charge from anions to cations, so they compare only between sites with like neighbours, and to about 0.03 electron. In our tests an imbalance of under 0.2 electron followed the gradient poorly.", "Where the asymmetry is near 1, Vzz's sign and axis say little."]}, "run_times": {"this_property": ["r²SCAN+rVV10 single point with electric field gradients (9 atoms, 160 k-points): 31 s on 4 vCPUs (Intel Xeon).", "r²SCAN+rVV10 single point (9 atoms, 160 k-points): 26 s on 4 vCPUs (Intel Xeon).", "Together these used 3.8 vCPU-minutes."]}}